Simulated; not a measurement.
{"formula": "Au2InGe", "space_group": "R-3m", "property": "orbital make-up of the electronic states", "method": {"name": "r²SCAN, with Löwdin's projections of the states", "program": "our DFT code", "known_error": "In our tests on 61 crystals, our DFT code and VASP agreed within 0.05 eV on a centre and 1 point on a share nine times in ten, but another choice of orbitals often changes a share by 10 to 60% of itself, and typically moves a centre by 0.1 eV, or by 0.3 for an early metal's d and 0.7 for a metal's p."}, "notes": ["Our DFT code projects the states on free atoms' orbitals, made orthogonal by Löwdin's method, and our own script averages over energy, so counts and shares are approximate.", "A shell's centre is the mean energy of the middle 80% of its filled states, over all its element's atoms, and its marks are the means around their 10% and 90% points. Its count includes its share of the bonds, so a formally empty shell has one too.", "Energies are from the Fermi level, and states are counted down to −12 eV, or −17 for In 5s, In 5p, Ge 4s and Ge 4p. A shell may have gaps between its marks, so its centre is a mean and needn't be a level. Weight in a distant band can pull a mark far out, and the centre too.", "Densities of states are of both spins, and are converged to about 5%, except beside narrow peaks and in dips. Those at the Fermi level are averaged over about 0.1 eV, so beside a steep edge they take in its tail.", "The rest of the states lies in shells that aren't named, such as most elements' outer s, or in no orbital, as between the atoms. Most metals' empty p shells aren't projected on, so their neighbours' counts and shares take in part of that weight.", "These states are calculated without spin–orbit coupling, which would split Au 5d and In 5p."], "values": {"filled_shells": {"Au 5d": {"electrons_per_atom": 9.6, "centre_eV": -4.88, "lower_mark_eV": -6.0, "upper_mark_eV": -3.7}, "In 5s": {"electrons_per_atom": 1.4, "centre_eV": -5.2, "lower_mark_eV": -7.8, "upper_mark_eV": -0.9}, "In 5p": {"electrons_per_atom": 1.8, "centre_eV": -3.75, "lower_mark_eV": -7.9, "upper_mark_eV": -0.6}, "Ge 4s": {"electrons_per_atom": 1.7, "centre_eV": -8.24, "lower_mark_eV": -10.6, "upper_mark_eV": -1.8}, "Ge 4p": {"electrons_per_atom": 2.6, "centre_eV": -3.8, "lower_mark_eV": -6.8, "upper_mark_eV": -0.5}}, "states_at_the_fermi_level_per_eV_per_atom": 0.4, "mean_states_per_eV_per_atom_in_ranges_from_the_fermi_level": {"−1.5 to 0 eV": 0.36, "−0.3 to 0 eV": 0.39, "0 to 0.3 eV": 0.41, "0 to 1.5 eV": 0.41}, "shares_at_the_fermi_level_percent": {"Ge 4p": 41, "In 5p": 23, "Au 5d": 12, "In 5s": 9, "Ge 4s": 3, "the rest": 12}, "states_at_the_fermi_level_per_eV_per_atom_of_its_element": {"Au 5d": 0.096, "In 5s": 0.14, "In 5p": 0.37, "Ge 4s": 0.052, "Ge 4p": 0.65}}, "structure": {"cell": {"a": 4.007, "c": 18.08}, "sites": [["Au", "6c", 0, 0, 0.2414], ["In", "3a", 0, 0, 0], ["Ge", "3b", 0, 0, 0.5]], "relaxed_in": "r²SCAN", "starting_structure": "a calculated one from the Alexandria database"}, "ground_state": {"method": "r²SCAN", "program": "our DFT code", "energy_above_hull_meV_per_atom": 111, "magnetic_order": "none"}, "notes_on_the_results": {"notes": ["Within 1.5 eV of the Fermi level the density of states, per eV and atom and averaged over about 0.1 eV, is highest (0.45) at +0.80 eV. Within 1.5 eV of the Fermi level it is lowest (0.32) at the upper end of that range.", "The remaining notes are on the crystal's structure and ground state.", "Another structure of this formula, one from Alexandria in space group Pmmn, lies 67 meV per atom below the crystal."]}, "run_times": {"this_property": ["Our DFT code, r²SCAN single point with density of states (4 atoms, 10×10×10 k-mesh, 19×19×19 k-mesh for the density of states): 11 s on 16 vCPUs (Intel Xeon)."]}}